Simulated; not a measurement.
{"formula": "Li2Ni3SbO8", "space_group": "R-3", "property": "magnetic ordering temperature, exchange couplings and magnons", "method": {"name": "r²SCAN+U (U = 2.4 eV on Ni) fit to collinear orders' energies, with a classical Monte Carlo", "program": "The DFT code and UppASD 6.0.2", "known_error": "On oxides and fluorides with a U it was mostly too low, and came within a quarter of the measured ordering temperature for 7 of 9 in our first test but only 1 of 11 in a second, where it gave 0.1 to 2 times the measured one, and it was far too high for a ferromagnetic iodide."}, "notes": ["The couplings are from the energies of collinear orders, with the relaxed crystal held. 19 runs were made, in cells of up to 28 atoms. The k-meshes have 64 to 125 points.", "The magnons are from linear spin-wave theory without anisotropy.", "The Curie–Weiss temperature is much rougher than an ordering temperature, and can have the wrong sign where couplings compete.", "A coupling's neighbours are the number of such pairs that an atom of its first site has, on average.", "With the same couplings, quantum spins S would have mean-field and Curie–Weiss temperatures (S + 1)/S times as large as these classical ones.", "With a U the couplings and magnons may still be too strong. Classical spins order too low, which can hide that in the temperature.", "The values leave out spin–orbit coupling.", "The remaining notes are on the crystal's structure and ground state.", "In our tests on oxides, the gap in r²SCAN with a U missed measured ones by 0.5 eV on average, and was about as often too wide as too narrow.", "r²SCAN+U can choose the wrong magnetic order, or give one to a crystal that really has none."], "values": {"curie_temperature_K": 27, "mean_field_temperature_K": 33, "curie_weiss_temperature_K": 33, "model_keeps_the_order": true, "magnon_bandwidth_meV": 30, "spin_wave_stiffness_meV_Å2": 75, "exchange_stiffness_pJ_per_m": 0.63, "mean_spins_with_what_they_induce_μB": {"Ni": 1.0}, "chief_couplings": [{"pair": "Ni–Ni", "distance_Å": 2.9, "neighbours": 4, "J_meV": 0.65}, {"pair": "Ni–Ni", "distance_Å": 5.02, "neighbours": 4, "J_meV": 0.05}, {"pair": "Ni–Ni", "distance_Å": 5.17, "neighbours": 4, "J_meV": -0.02}, {"pair": "Ni–Ni", "distance_Å": 5.8, "neighbours": 2, "J_meV": 1.11}, {"pair": "Ni–Ni", "distance_Å": 5.8, "neighbours": 2, "J_meV": 0.17}, {"pair": "Ni–Ni", "distance_Å": 5.8, "neighbours": 2, "J_meV": -0.12}, {"pair": "Ni–Ni", "distance_Å": 5.93, "neighbours": 2, "J_meV": 1.37}, {"pair": "Ni–Ni", "distance_Å": 5.93, "neighbours": 2, "J_meV": 0.25}, {"pair": "Ni–Ni", "distance_Å": 6.6, "neighbours": 4, "J_meV": 0.05}]}, "structure": {"cell": {"a": 5.8, "c": 14.688}, "sites": [["Li", "6c", 0, 0, 0.3718], ["Ni", "9d", 0.5, 0, 0.5], ["Sb", "3a", 0, 0, 0], ["O", "6c", 0, 0, 0.2278], ["O", "18f", 0.0263, 0.4843, 0.7512]], "relaxed_in": "r²SCAN+U (U = 2.4 eV on Ni)", "starting_structure": "a calculated one from the Alexandria database"}, "ground_state": {"method": "r²SCAN+U", "program": "dft", "energy_above_hull_meV_per_atom": 7, "magnetic_order": "ferromagnetic"}, "notes_on_the_results": {"notes": ["They are fitted to E = −Σ J e·e over pairs of unit vectors, so a positive J favours parallel spins. There are 10 couplings, out to 6.6 Å, which take in those of longer bonds. Of the couplings, 1 is too small to tell from none, and taken as none. The fit has no separate term for one bond within that reach, at 6.60 Å, so its coupling is either missing or taken in by others. The fit misses the energies by 0.03 meV per spin, where those energies span 5.7 meV per spin.", "All of one atom's couplings add up to: Ni +8.51 meV.", "In the model this order is stable against every small turn, so no spiral, canting or other order lies lower."]}, "run_times": {"this_property": ["r²SCAN+U single point, 18 runs (spin-polarised): from 5 s to 57 s (both of those: 28 atoms, 64 k-points) on 16 vCPUs, summing to 8.2 min.", "r²SCAN+U single point (14 atoms, 5×5×5 k-mesh, spin-polarised): 20 s on 4 vCPUs (Intel Xeon).", "UppASD, classical Heisenberg Monte Carlo temperature scan with the model's ground state and spin waves (3 spins and 39 couplings per cell, supercells of some thousands of spins): 17 s on 16 vCPUs (AMD EPYC).", "Together these used 2.3 vCPU-hours."]}}